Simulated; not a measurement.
{"material": "amorphous SiO₂/largely crystalline HfO₂ with an oxide layer of 50% Bi and 50% La", "family": "dipole layers between amorphous silica and largely crystalline hafnia", "design": {"dopant": "La", "codopant": "Bi", "share": 50}, "added_cations_1e14_per_cm2": {"Bi": 3.63, "La": 3.63}, "method": "Learned potentials made this structure. NEP89 quenched the two films, and PET-MAD relaxed them, and then, with every mass set to 25 u, melted the middle of the stack at 5000 K, held it at 3200 K for 4.5 ps, cooled it to 1400 K in 9 ps and then to 100 K, and relaxed it. r²SCAN at 500 eV (PAW, Γ point, dipole correction) then relaxed it for up to 12 steps, towards 0.12 eV/Å. Atoms tagged 0 stayed where the potentials put them, and those tagged 2 moved as one body. The undoped stacks' and crystalline oxides' values were calculated beforehand in the DFT code, with the same PAW files. A threshold shift is the vacuum step of a blank, which is the same stack with a layer of HfO₂, less this stack's.", "check_against_measurements": "This method missed its check: for six elements, differences between mean shifts were 0.32 V off, where 0.25 was allowed and predicting no change gives 0.44. That supports a large change's direction, and not its size. The other quantities are unchecked. No measured shift was compared for Bi.", "limits": "There is no silicon channel, gate metal or fixed charge, and the layer was put at the interface by hand. The potentials have no explicit long-range electrostatics. PET-MAD's energies favour large dipoles more than r²SCAN's do, so it probably exaggerates differences between layers. The slab's free faces can set its gap. The melt's height is fixed by an assumed volume for each oxide, which the added thickness mostly repeats.", "note": "This is one small glass. Its step scatters from glass to glass by 0.6 to 1.2 V, depending on the layer, so only the mean of many is a prediction. A state's shares are as the DFT code divides it among the atoms, and another division would give other shares.", "zero_of_the_shifts": "The blank only adds HfO₂ to HfO₂, which should shift nothing, yet its vacuum step lies 0.26 ± 0.05 V from that of the stack with no layer, for an unknown cause. So the zero of these shifts is unsure by about that much, and those from the blank were mostly more negative than the measured ones.", "threshold_shift_of_all_cells_V": {"mean": -0.727, "standard_error": 0.077, "cells": 128, "mean_from_the_stack_with_no_layer": -0.463}, "r2SCAN": {"vacuum_step_hafnia_less_silica_eV": -0.978, "slab_gap_eV": 3.51, "highest_filled_state_shares": {"O": 0.81, "Si": 0.0, "Hf": 0.02, "Bi": 0.13, "La": 0.04}, "lowest_empty_state_shares": {"O": 0.45, "Si": 0.04, "Hf": 0.01, "Bi": 0.43, "La": 0.07}, "threshold_shift_V": -0.883, "largest_force_left_eV_per_angstrom": 0.78, "dopants": {"Bi": {"effective_coordination_number": 4.1, "oxygen_bond_angstrom": 2.243, "share_of_its_oxygens_on_Si": 0.62, "share_of_its_oxygens_on_Hf": 0.31}, "La": {"effective_coordination_number": 5.54, "oxygen_bond_angstrom": 2.429, "share_of_its_oxygens_on_Si": 0.44, "share_of_its_oxygens_on_Hf": 0.39}}, "Si_O_Si_bridges": 43, "oxygens_on_one_Si": 10, "O_O_bonds": 0}, "structure_from_the_learned_potentials": {"cell_angstrom": [10.5, 10.5, 29.0], "elements": "O O O O Si O Si O O O O O Si O O Si Si Si O Si Si O O O Si O Si O O Si O O O Si O O O O O Si Si O O Si O O O O O Si Si O O O O O O Si Si O Si O O O Si Si O O Si O O Si O Hf Hf O O O O O O O O O O O O Hf O O Hf Hf O O O Hf Hf O O Hf O Hf Hf O Hf Hf Hf Hf O O Hf O Hf O O O O O O O O O O Hf O O O O Hf Hf Hf Hf O O O O Hf O Hf O O Hf O O O O O Bi La Bi O O La O O O Bi Bi O O La O O La", "tags": "01001111001000010100011011110001001000001110110010001011111100011010110121211222221112211222122211121112112111222212111121112122211212222221211111111111111111111111", "positions_angstrom": [[7.958, 3.794, 7.38], [6.367, 8.696, 9.738], [5.118, 6.359, 5.08], [9.864, 5.05, 5.829], [2.852, 9.805, 9.218], [0.654, 2.947, 9.413], [3.277, 7.17, 13.202], [7.15, 9.365, 18.156], [9.252, 0.925, 7.531], [0.346, 1.408, 5.398], [3.664, 5.688, 13.611], [6.62, 9.999, 7.394], [1.799, 3.466, 8.342], [5.679, 4.941, 7.168], [5.818, 0.955, 5.221], [8.374, 2.129, 13.131], [1.825, 1.175, 6.076], [7.178, 9.759, 10.676], [1.164, 7.209, 6.287], [4.845, 2.131, 5.771], [5.746, 4.946, 5.536], [6.389, 3.539, 9.484], [4.91, 3.202, 11.747], [1.703, 10.051, 6.081], [1.013, 1.526, 10.15], [0.519, 0.62, 16.407], [5.93, 8.646, 12.888], [7.028, 7.512, 12.515], [5.318, 7.782, 7.409], [0.31, 5.913, 6.861], [3.46, 8.271, 5.735], [9.184, 9.337, 14.019], [8.858, 8.914, 8.56], [5.643, 9.071, 8.343], [2.619, 9.039, 10.622], [2.117, 8.838, 8.16], [7.311, 4.863, 5.071], [4.976, 3.59, 5.019], [1.847, 2.175, 7.364], [2.095, 8.552, 6.561], [9.467, 7.497, 9.2], [7.467, 2.725, 11.913], [7.68, 0.47, 9.72], [9.296, 1.217, 5.902], [0.836, 7.477, 16.466], [3.108, 3.786, 9.248], [4.357, 10.012, 8.661], [9.771, 6.56, 7.886], [8.415, 6.761, 10.212], [6.4, 3.652, 7.852], [5.002, 7.804, 5.809], [8.697, 2.614, 5.326], [0.317, 7.748, 10.104], [8.28, 0.032, 5.352], [10.276, 0.469, 9.898], [6.76, 5.176, 11.493], [3.098, 0.96, 14.685], [9.043, 0.06, 8.872], [6.372, 3.652, 11.106], [9.328, 3.182, 13.911], [6.719, 10.214, 5.756], [3.318, 1.574, 5.498], [5.481, 2.404, 7.282], [1.634, 2.029, 11.585], [9.507, 9.856, 12.522], [8.514, 4.124, 5.883], [2.262, 0.772, 9.424], [6.064, 8.851, 5.132], [7.873, 6.346, 11.712], [6.211, 9.997, 11.96], [1.253, 4.799, 7.593], [1.325, 8.294, 11.242], [6.181, 2.388, 22.157], [8.606, 9.355, 19.796], [7.646, 2.386, 23.55], [10.012, 7.629, 20.27], [10.022, 4.12, 20.366], [0.928, 5.889, 22.16], [0.928, 9.393, 22.157], [0.931, 2.392, 22.166], [8.904, 9.402, 21.959], [3.692, 7.642, 23.916], [7.14, 5.844, 18.268], [7.504, 0.618, 20.017], [7.216, 2.434, 18.262], [6.498, 4.134, 23.979], [3.655, 9.403, 21.96], [0.714, 0.626, 18.472], [9.983, 2.491, 18.333], [3.69, 4.14, 23.926], [5.068, 7.637, 22.45], [7.651, 5.885, 23.548], [7.352, 1.46, 14.232], [1.253, 7.641, 23.969], [8.906, 2.389, 21.967], [5.062, 0.639, 22.449], [6.044, 4.108, 18.75], [3.62, 3.605, 15.602], [9.368, 0.976, 12.543], [10.312, 0.642, 22.452], [1.953, 2.5, 18.097], [5.981, 7.567, 18.493], [3.289, 9.406, 19.827], [6.504, 7.636, 23.975], [3.365, 5.858, 19.835], [6.017, 0.715, 18.611], [7.651, 9.39, 23.546], [3.363, 2.382, 19.813], [1.997, 9.402, 18.132], [4.644, 9.553, 18.356], [2.4, 5.889, 23.546], [6.178, 9.388, 22.16], [2.399, 2.39, 23.554], [8.938, 4.14, 23.923], [2.239, 4.106, 20.155], [1.247, 0.639, 23.978], [0.888, 4.751, 15.06], [4.789, 4.134, 20.345], [4.736, 2.438, 18.359], [9.981, 5.803, 18.38], [8.938, 0.638, 23.924], [10.026, 0.651, 20.231], [7.512, 4.138, 20.144], [8.598, 5.922, 19.844], [6.495, 0.639, 23.975], [9.96, 9.35, 18.306], [3.689, 0.642, 23.922], [1.25, 4.143, 23.981], [10.316, 7.642, 22.447], [8.632, 2.371, 19.832], [0.739, 7.609, 18.481], [10.314, 4.138, 22.455], [5.097, 7.609, 16.607], [8.905, 5.891, 21.963], [8.943, 7.643, 23.916], [3.658, 5.886, 21.963], [2.4, 9.393, 23.544], [3.656, 2.394, 21.968], [5.063, 4.135, 22.454], [2.228, 0.673, 19.942], [6.179, 5.884, 22.164], [0.739, 4.135, 18.776], [4.773, 7.594, 20.177], [7.49, 7.647, 20.005], [8.588, 9.24, 11.342], [9.122, 5.893, 12.643], [0.546, 9.342, 12.261], [9.42, 5.164, 14.642], [0.874, 9.205, 15.19], [2.87, 3.832, 11.351], [1.994, 5.744, 18.215], [5.74, 0.59, 16.378], [1.556, 2.473, 15.516], [1.976, 7.141, 12.175], [2.243, 7.616, 19.944], [4.476, 8.065, 12.552], [7.593, 10.228, 15.556], [4.186, 9.448, 16.164], [2.843, 7.967, 14.568], [4.627, 5.649, 18.271], [4.885, 2.173, 14.51], [6.019, 9.22, 14.423], [4.775, 0.682, 20.298], [3.122, 5.849, 16.012]]}, "structure_after_r2SCAN": {"cell_angstrom": [10.5, 10.5, 29.0], "elements": "O O O O Si O Si O O O O O Si O O Si Si Si O Si Si O O O Si O Si O O Si O O O Si O O O O O Si Si O O Si O O O O O Si Si O O O O O O Si Si O Si O O O Si Si O O Si O O Si O Hf Hf O O O O O O O O O O O O Hf O O Hf Hf O O O Hf Hf O O Hf O Hf Hf O Hf Hf Hf Hf O O Hf O Hf O O O O O O O O O O Hf O O O O Hf Hf Hf Hf O O O O Hf O Hf O O Hf O O O O O Bi La Bi O O La O O O Bi Bi O O La O O La", "tags": "01001111001000010100011011110001001000001110110010001011111100011010110121211222221112211222122211121112112111222212111121112122211212222221211111111111111111111111", "positions_angstrom": [[7.958, 3.794, 7.38], [6.355, 8.595, 9.69], [5.118, 6.359, 5.08], [9.864, 5.05, 5.829], [2.841, 9.829, 9.214], [0.704, 2.932, 9.467], [3.183, 6.768, 12.817], [6.571, 8.726, 17.504], [9.252, 0.925, 7.531], [0.346, 1.408, 5.398], [3.705, 5.261, 12.824], [6.62, 9.999, 7.394], [1.799, 3.466, 8.342], [5.679, 4.941, 7.168], [5.818, 0.955, 5.221], [8.257, 1.866, 13.014], [1.825, 1.175, 6.076], [7.122, 9.672, 10.629], [1.164, 7.209, 6.287], [4.845, 2.131, 5.771], [5.746, 4.946, 5.536], [6.405, 3.488, 9.444], [4.991, 2.937, 11.637], [1.703, 10.051, 6.081], [0.966, 1.488, 10.197], [-0.043, 0.201, 15.707], [5.895, 8.349, 12.719], [6.89, 7.244, 12.193], [5.318, 7.782, 7.409], [0.31, 5.913, 6.861], [3.46, 8.271, 5.735], [8.966, 8.991, 13.893], [8.858, 8.914, 8.56], [5.643, 9.071, 8.343], [2.58, 9.09, 10.631], [2.117, 8.838, 8.16], [7.311, 4.863, 5.071], [4.976, 3.59, 5.019], [1.847, 2.175, 7.364], [2.095, 8.552, 6.561], [9.422, 7.474, 9.167], [7.501, 2.301, 11.644], [7.625, 0.402, 9.702], [9.296, 1.217, 5.902], [-0.179, 6.847, 15.738], [3.131, 3.827, 9.191], [4.357, 10.012, 8.661], [9.771, 6.56, 7.886], [8.465, 6.612, 10.16], [6.4, 3.652, 7.852], [5.002, 7.804, 5.809], [8.697, 2.614, 5.326], [0.307, 7.78, 9.944], [8.28, 0.032, 5.352], [10.24, 0.44, 9.884], [7.008, 4.831, 11.556], [2.612, 0.082, 14.175], [9.011, 0.044, 8.863], [6.461, 3.402, 11.052], [9.136, 2.973, 13.726], [6.719, 10.214, 5.756], [3.318, 1.574, 5.498], [5.481, 2.404, 7.282], [1.424, 1.838, 11.716], [9.408, 9.592, 12.484], [8.514, 4.124, 5.883], [2.259, 0.798, 9.456], [6.064, 8.851, 5.132], [7.976, 6.136, 11.66], [6.082, 9.793, 11.889], [1.253, 4.799, 7.593], [1.302, 8.215, 11.095], [5.48, 1.747, 21.451], [7.98, 8.75, 19.107], [6.945, 1.745, 22.843], [9.37, 6.984, 19.527], [9.39, 3.504, 19.608], [0.227, 5.247, 21.454], [0.228, 8.752, 21.45], [0.23, 1.75, 21.46], [8.203, 8.76, 21.253], [2.991, 7.001, 23.21], [6.526, 5.162, 17.636], [6.851, -0.008, 19.354], [6.608, 1.816, 17.621], [5.797, 3.493, 23.273], [2.954, 8.762, 21.254], [0.085, 0.117, 17.758], [9.342, 1.848, 17.633], [2.99, 3.499, 23.22], [4.367, 6.996, 21.744], [6.95, 5.244, 22.842], [7.146, 1.149, 13.97], [0.552, 7.0, 23.263], [8.206, 1.748, 21.261], [4.361, -0.002, 21.743], [5.426, 3.454, 18.138], [3.115, 2.913, 14.328], [9.405, 0.714, 12.618], [9.611, 0.0, 21.745], [1.355, 1.885, 17.496], [5.422, 6.923, 17.876], [2.645, 8.759, 19.098], [5.803, 6.995, 23.269], [2.701, 5.254, 19.15], [5.368, 0.104, 17.972], [6.95, 8.749, 22.84], [2.69, 1.762, 19.115], [1.364, 8.694, 17.322], [4.068, 8.849, 17.654], [1.7, 5.247, 22.84], [5.477, 8.747, 21.454], [1.698, 1.749, 22.848], [8.237, 3.499, 23.217], [1.568, 3.52, 19.43], [0.546, -0.003, 23.272], [0.611, 4.143, 15.13], [4.1, 3.492, 19.667], [4.106, 1.823, 17.694], [9.324, 5.163, 17.619], [8.237, -0.003, 23.218], [9.368, 0.046, 19.542], [6.864, 3.494, 19.539], [7.977, 5.249, 19.147], [5.794, -0.002, 23.269], [9.336, 8.812, 17.605], [2.988, 0.0, 23.216], [0.549, 3.501, 23.274], [9.615, 7.0, 21.741], [8.012, 1.747, 19.157], [0.067, 6.977, 17.805], [9.614, 3.497, 21.749], [4.802, 6.792, 15.942], [8.204, 5.25, 21.257], [8.242, 7.001, 23.21], [2.957, 5.245, 21.257], [1.698, 8.752, 22.838], [2.954, 1.752, 21.262], [4.362, 3.494, 21.748], [1.571, -0.01, 19.202], [5.478, 5.243, 21.458], [0.147, 3.515, 17.983], [4.107, 6.938, 19.487], [6.88, 6.999, 19.348], [8.508, 9.107, 11.254], [9.194, 5.96, 12.701], [0.448, 9.058, 12.229], [9.263, 5.111, 14.762], [0.765, 8.72, 14.893], [3.011, 3.748, 11.366], [1.373, 5.236, 17.533], [5.343, 0.094, 15.858], [0.916, 1.859, 14.217], [1.983, 6.901, 11.717], [1.569, 7.029, 19.284], [4.34, 7.914, 12.583], [7.557, 10.028, 15.394], [4.115, 8.711, 15.442], [2.484, 7.058, 14.259], [3.994, 4.95, 17.601], [4.506, 1.256, 13.857], [6.127, 8.742, 14.266], [4.072, 0.025, 19.592], [2.804, 4.951, 15.418]]}, "run_times": ["melt and quench of 2 cells with the learned potential PET-MAD, 64 runs (164 atoms): 2,328 to 7,603 s each on 4 vCPUs (AMD EPYC, Intel Xeon).", "r²SCAN relaxation, 128 runs (164 atoms): 131 to 1,027 s each on 16 vCPUs (AMD EPYC, Intel Xeon).", "HSE06 single point, 4 runs (164 atoms): 417 to 1,067 s each on 16 vCPUs (AMD EPYC, Intel Xeon)."]}